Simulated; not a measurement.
{"formula": "V3FePt12", "space_group": "P4/mmm", "property": "orbital make-up of the electronic states", "method": {"name": "r²SCAN, with Löwdin's projections of the states", "program": "our DFT code", "known_error": "In our tests on 61 crystals, our DFT code and VASP agreed within 0.05 eV on a centre and 1 point on a share nine times in ten, but another choice of orbitals often changes a share by 10 to 60% of itself, and typically moves a centre by 0.1 eV, or by 0.3 for an early metal's d and 0.7 for a metal's p."}, "notes": ["Our DFT code projects the states on free atoms' orbitals, made orthogonal by Löwdin's method, and our own script averages over energy, so counts and shares are approximate.", "A shell's centre is the mean energy of the middle 80% of its filled states, over all its element's atoms, and its marks are the means around their 10% and 90% points. Its count includes its share of the bonds, so a formally empty shell has one too.", "Energies are from the Fermi level, and states are counted down to −12 eV, or −17 for V 3d. A shell may have gaps between its marks, so its centre is a mean and needn't be a level. Weight in a distant band can pull a mark far out, and the centre too.", "Densities of states are of both spins, and are converged to about 5%, except beside narrow peaks and in dips. Those at the Fermi level are averaged over about 0.1 eV, so beside a steep edge they take in its tail.", "The rest of the states lies in shells that aren't named, such as most elements' outer s, or in no orbital, as between the atoms. Most metals' empty p shells aren't projected on, so their neighbours' counts and shares take in part of that weight.", "These states are calculated without spin–orbit coupling, which would split Pt 5d.", "The remaining notes are on the crystal's structure and ground state.", "r²SCAN can give a metal moments that are too large, or that the real one lacks, and can choose the wrong order."], "values": {"filled_shells": {"V 3d": {"electrons_per_atom": 3.7, "centre_eV": -2.22, "lower_mark_eV": -5.7, "upper_mark_eV": -0.3}, "Fe 3d": {"electrons_per_atom": 6.3, "centre_eV": -4.33, "lower_mark_eV": -6.3, "upper_mark_eV": -1.5}, "Pt 5d": {"electrons_per_atom": 8.9, "centre_eV": -3.85, "lower_mark_eV": -6.3, "upper_mark_eV": -1.3}}, "states_at_the_fermi_level_per_eV_per_atom": 0.93, "mean_states_per_eV_per_atom_in_ranges_from_the_fermi_level": {"−1.5 to 0 eV": 0.84, "−0.3 to 0 eV": 0.9, "0 to 0.3 eV": 0.77, "0 to 1.5 eV": 0.85}, "shares_at_the_fermi_level_percent": {"Pt 5d": 59, "V 3d": 33, "Fe 3d": 4, "the rest": 4}, "states_at_the_fermi_level_per_eV_per_atom_of_its_element": {"V 3d": 1.62, "Fe 3d": 0.59, "Pt 5d": 0.74}}, "structure": {"cell": {"a": 3.896, "c": 15.575}, "sites": [["V", "1a", 0, 0, 0], ["V", "2g", 0, 0, 0.2511], ["Fe", "1b", 0, 0, 0.5], ["Pt", "1c", 0.5, 0.5, 0], ["Pt", "1d", 0.5, 0.5, 0.5], ["Pt", "2h", 0.5, 0.5, 0.2502], ["Pt", "4i", 0, 0.5, 0.1252], ["Pt", "4i", 0, 0.5, 0.3751]], "relaxed_in": "r²SCAN", "starting_structure": "a calculated one from the Alexandria database"}, "ground_state": {"method": "r²SCAN", "program": "our DFT code", "energy_above_hull_meV_per_atom": 0, "magnetic_order": "ferromagnetic"}, "notes_on_the_results": {"notes": ["Within 1.5 eV of the Fermi level the density of states, per eV and atom and averaged over about 0.1 eV, is highest (1.03) at +0.50 eV. Within 1.5 eV of the Fermi level it is lowest (0.58) at +1.05 eV."]}, "run_times": {"this_property": ["Our DFT code, r²SCAN single point with density of states (16 atoms, 243 k-points, 1,445-point k-mesh for the density of states, spin-polarised): 56 s on 16 vCPUs (AMD EPYC)."]}}